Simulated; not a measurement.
{"formula": "Sr3CaFe4O12", "space_group": "P4/mmm", "property": "magnetic ordering temperature, exchange couplings and magnons", "method": {"name": "r²SCAN linear response, with a classical Monte Carlo", "program": "The DFT code and UppASD 6.0.2"}, "notes": ["The spins are turned slightly, with all the electrons free to relax, and the energy is mapped on E = −Σ J e·e over pairs of unit vectors, so a positive J favours parallel spins.", "The response leaves out the U with which the crystal was relaxed.", "The Curie–Weiss temperature is much rougher than an ordering temperature, and can have the wrong sign where couplings compete.", "A coupling's neighbours are the number of such pairs that an atom of its first site has, on average.", "An element's sites are numbered as they come in the structure.", "The remaining notes are on the crystal's structure and ground state.", "r²SCAN+U can choose the wrong magnetic order, or give one to a crystal that really has none."], "caution": "Some of these results are doubtful; see the notes after them.", "values": {"curie_temperature_K": 485, "mean_field_temperature_K": 882, "curie_weiss_temperature_K": 882, "model_keeps_the_order": true, "magnon_bandwidth_meV": 271, "mean_spins_with_what_they_induce_μB": {"Fe": 3.92}, "chief_couplings": [{"pair": "Fe–Fe", "distance_Å": 3.81, "neighbours": 1, "J_meV": 51.2}, {"pair": "Fe–Fe", "distance_Å": 3.83, "neighbours": 4, "J_meV": 48.2}, {"pair": "Fe–Fe", "distance_Å": 3.86, "neighbours": 1, "J_meV": 44.0}, {"pair": "Fe–Fe", "distance_Å": 5.41, "neighbours": 8, "J_meV": -3.4}, {"pair": "Fe–Fe", "distance_Å": 5.44, "neighbours": 4, "J_meV": -3.0}, {"pair": "Fe–Fe", "distance_Å": 8.57, "neighbours": 24, "J_meV": -0.5}]}, "structure": {"cell": {"a": 5.417, "c": 7.673}, "sites": [["Sr", "1a", 0, 0, 0], ["Sr", "1b", 0, 0, 0.5], ["Sr", "1c", 0.5, 0.5, 0], ["Ca", "1d", 0.5, 0.5, 0.5], ["Fe", "4i", 0, 0.5, 0.2516], ["O", "2e", 0, 0.5, 0.5], ["O", "2f", 0, 0.5, 0], ["O", "8r", 0.252, 0.252, 0.2535]], "relaxed_in": "r²SCAN+U (U = 2.5 eV on Fe)", "starting_structure": "a calculated one from the Materials Project"}, "ground_state": {"method": "r²SCAN+U", "program": "dft", "energy_above_hull_meV_per_atom": 13, "magnetic_order": "ferromagnetic"}, "notes_on_the_results": {"notes": ["An oxide or a halide without a gap is often a false metal, whose couplings can be far from the real crystal's.", "In this calculation it is a metal. The moments on O1 (0.17 μB), O2 (0.17 μB) and O3 (0.18 μB) count as induced, and not as spins. Induced moments are by Hirshfeld's partitioning.", "All of one atom's couplings add up to: Fe +228 meV. The model fades them out between 12 and 24 Å, and each sum is of the faded ones, though the chief couplings are given whole.", "In the model this order is stable against every small turn, so no spiral, canting or other order lies lower.", "The magnons are from linear spin-wave theory without anisotropy, and the stiffness D of ħω = Dq² is 55 meV Å², the geometric mean of three principal values that run from 49 to 70. That is an exchange stiffness A of 1.5 pJ/m. But the long waves depend too much on distant couplings for that to be given as a value. The higher magnons would be broadened by the electrons' spin flips.", "The response is on a k-mesh of 567 points, with a smearing of 0.1 eV.", "A metal's distant couplings converge slowly. In our test on 142 metals of up to 16 atoms, by the force theorem, a k-mesh 1.5 times as fine, with the couplings faded out by 36 Å, changed the mean-field temperature by a median 1%. It changed those stiffnesses and magnon speeds that we would give as values by a median 3%, and one in ten by over 14%, and it reversed the order's stability against small turns in 9 of the metals.", "The remaining notes are on the crystal's structure and ground state.", "The crystal comes out as a metal with its U, which suits insulators: a U favours moments, and an order of charges or orbitals that would open a gap can be missed."]}, "run_times": {"this_property": ["r²SCAN single point (20 atoms, 64 k-points, spin-polarised, light settings): 51 s on 4 vCPUs (Intel Xeon).", "r²SCAN single point with exchange couplings (20 atoms, 567 k-points, spin-polarised): 12 min on 8 vCPUs (Intel Xeon).", "UppASD, classical Heisenberg Monte Carlo temperature scan with the model's ground state and spin waves (4 spins and 2,040 couplings per cell, supercells of some thousands of spins): 11 min on 2 vCPUs (AMD EPYC).", "Together these used 2.1 vCPU-hours."]}}